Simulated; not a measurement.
{"material": "Ru(0001) on Ta₂O₅(111) (B-type pentoxide structure)", "family": "metal films on oxides and halides", "design": {"metal": "Ru(0001)", "substrate": "Ta2O5(111)"}, "interface": "Ru(0001) on Ta₂O₅(111) (B-type pentoxide structure)", "metal_structure": "hcp", "model": "A clean film on a clean face, at 0 K. It is strained to a common cell with at least six of its atoms to a layer, and never to a smaller one or a multiple of that, even where the two lattices match, so it usually meets the face at many different sites. The work of adhesion is the work to part them, or twice the metal's surface energy if that is less. The contact angle follows from it by the Young–Dupré equation.", "method": "r²SCAN+rVV10 with PAW at 450 eV, in the DFT code. The learned potential PET-MAD searched for the face's reconstruction and the film's placing, and DFT relaxed the lowest that it found, with the ceramic's lower half held and the film's outer layers rigid. There is no dipole correction. Each material's crystal and surface energy, and an insulator's band edges, were calculated once beforehand, and aren't among this design's timed runs.", "check_against_measurements": {"summary": "The work of adhesion was compared with published wetting, mostly read at second hand (Harding 1970, Ogino 1973, Li 1992, Gladkikh 2015, and others). Nearly all is of liquid drops, whose works were divided by 0.78, the median ratio of the liquids' measured tensions to the calculated surface energies. On 46 pairs, changes were 0.73 J/m² off, against 0.84 for predicting none, but changes of substrate alone were no better than predicting none, and Fe, Co and Ni on silica came out about 1 J/m² too low. So the least change is supported only for a change of metal. A single contact angle, fitted to all pairs, does better, at 0.60. Pairs that reacted in the laboratory were left out, though some are allowed here, such as Ti on MgO. The angle was not scored, and the height and the barrier are unchecked. Three pairs that were found later, on Y₂O₃ and BaTiO₃, were missed by 0.4 to 0.6 J/m², and leave those figures nearly as they are. Only 16 of the listed crystals were compared, so the rest are unchecked, as are films of Sb, Bi and compounds.", "properties": {"work of adhesion": {"bar": "missed, with an error in a change of 0.73 J/m² where at most 0.45 was allowed, and 73% of signs right where 80% were needed", "least_change_taken_as_resolved": "0.8 J/m²"}}, "failed": {"a work of adhesion's change between two substrates": "an error in a change of 0.68 J/m², against a bar of 0.45 and 0.60 for predicting no change"}}, "warnings": ["There is no Hubbard U, and no spin unless the metal is a magnet, so electrons that pass to the oxide's cations are poorly described."], "work_of_adhesion_J_per_m2": 1.58, "work_to_part_J_per_m2": 1.58, "work_to_part_before_sides_relax_J_per_m2": 2.31, "work_to_part_by_PET_MAD_J_per_m2": 0.97, "given_back_as_sides_relax_J_per_m2": {"film": 0.07, "ceramic": 0.66}, "contact_angle_degrees": 121, "metal_surface_energy_J_per_m2": 3.24, "ceramic_surface_energy_mean_of_both_faces_J_per_m2": 1.17, "first_layer_above_highest_ceramic_atom_angstrom": 1.91, "first_layer_to_nearest_ceramic_atom": {"Ru–O": {"least_angstrom": 1.97, "mean_angstrom": 2.48, "film_atoms": 8, "film_atoms_near_the_least": 4, "near_means_within_angstrom": 0.35}, "Ru–Ta": {"least_angstrom": 2.82, "mean_angstrom": 3.24, "film_atoms": 8, "film_atoms_near_the_least": 4, "near_means_within_angstrom": 0.35}}, "in_the_top_angstrom_of_a_cell_of_the_bare_face": "5 O and 2 Ta", "area_angstrom2": 50.1, "film_principal_strains": [0.0531, -0.0556], "angle_as_laid_between_film_shortest_in_plane_bond_and_face_shortest_repeat_degrees": 20.1, "k_mesh": [4, 4, 1], "electron_barrier_with_HSE06_edges_eV": 1.09, "ceramic_HSE06_gap_on_its_mesh_eV": 4.79, "barrier_range_over_the_middle_atoms_eV": 0.44, "barrier_definition": "The bulk's HSE06 conduction edge, lined up on the electrostatic potential at the slab's middle atoms, less the slab's r²SCAN+rVV10 Fermi level. The range is the span of those atoms' line-ups. That span is between single sites of a thin, relaxed slab, and isn't the mean's error. In 173 test designs the innermost atoms alone moved the mean by at most about 0.25 eV.", "bulk_HSE06_and_r2SCAN_edges_seconds_on_16_CPUs": 100, "crystals": ["Ta₂O₅ is indexed in C2/c, with a = 12.782 Å, b = 4.846 Å, c = 5.512 Å, β = 104.2°, as DFT relaxed it. It started from the Crystallography Open Database's entry 1528678, of Nb2O5, which PET-MAD relaxed first."], "structure_relaxed_by_PET_MAD": {"cell_angstrom": [[6.835, 0.0, 0.0], [-0.453, 7.325, 0.0], [0.0, 0.0, 28.564]], "elements": ["O", "O", "O", "Ta", "O", "Ta", "O", "O", "Ta", "O", "Ta", "O", "O", "O", "O", "O", "O", "Ta", "O", "Ta", "O", "O", "Ta", "O", "Ta", "O", "O", "O", "O", "O", "O", "Ta", "O", "Ta", "O", "O", "Ta", "O", "Ta", "O", "O", "O", "Ru", "Ru", "Ru", "Ru", "Ru", "Ru", "Ru", "Ru", "Ru", "Ru", "Ru", "Ru", "Ru", "Ru", "Ru", "Ru", "Ru", "Ru", "Ru", "Ru", "Ru", "Ru", "Ru", "Ru", "Ru", "Ru", "Ru", "Ru", "Ru", "Ru", "Ru", "Ru"], "positions_angstrom": [[2.643, 1.044, 5.5], [0.061, 6.979, 5.936], [0.587, 2.85, 6.247], [2.49, 2.67, 6.421], [4.475, 2.781, 6.409], [2.071, 6.576, 6.381], [2.413, 4.797, 5.952], [5.806, 4.953, 7.202], [5.96, 3.128, 7.468], [3.934, 6.97, 7.013], [5.79, 6.835, 7.433], [1.188, 6.394, 7.989], [2.382, 2.05, 8.139], [6.637, 1.28, 8.318], [0.588, 3.772, 9.036], [4.845, 3.111, 9.109], [5.779, 6.126, 9.492], [1.007, 5.528, 9.813], [2.915, 5.445, 9.83], [1.219, 1.891, 9.84], [1.555, 0.135, 10.263], [4.431, 0.711, 10.404], [4.34, 6.269, 10.793], [2.618, 2.704, 10.858], [4.534, 2.651, 10.821], [6.563, 2.099, 11.122], [0.69, 5.029, 11.602], [4.97, 4.383, 11.672], [5.685, 6.85, 12.286], [3.11, 6.112, 12.418], [4.531, 1.911, 12.924], [6.52, 1.281, 13.11], [1.64, 1.236, 13.175], [6.4, 4.979, 13.185], [6.686, 3.218, 13.657], [2.641, 3.726, 14.288], [3.053, 1.894, 14.159], [0.913, 5.785, 14.335], [2.944, 5.661, 14.179], [4.871, 5.212, 14.43], [6.323, 0.659, 14.771], [3.259, 7.461, 14.764], [2.636, 3.957, 16.612], [5.117, 5.015, 16.605], [1.963, 1.407, 16.775], [4.476, 2.223, 16.774], [0.105, 3.163, 16.723], [0.827, 5.85, 16.582], [3.778, -0.399, 16.752], [6.323, 0.427, 16.718], [1.647, 2.925, 18.794], [4.161, 3.787, 18.738], [0.956, 0.027, 18.768], [3.458, 1.059, 18.832], [6.009, 1.92, 18.813], [-0.194, 4.729, 18.718], [2.308, 5.555, 18.715], [5.275, -0.812, 18.758], [2.662, 4.081, 20.936], [5.169, 4.996, 20.936], [1.978, 1.334, 20.936], [4.484, 2.249, 20.936], [0.156, 3.165, 20.936], [0.84, 5.912, 20.936], [3.8, -0.498, 20.936], [6.306, 0.418, 20.936], [1.599, 2.86, 23.064], [4.105, 3.775, 23.064], [0.914, 0.113, 23.064], [3.421, 1.028, 23.064], [5.927, 1.944, 23.064], [-0.223, 4.691, 23.064], [2.283, 5.607, 23.064], [5.242, -0.803, 23.064]]}, "structure_relaxed_by_DFT": {"cell_angstrom": [[6.835, 0.0, 0.0], [-0.453, 7.325, 0.0], [0.0, 0.0, 28.564]], "elements": ["O", "O", "O", "Ta", "O", "Ta", "O", "O", "Ta", "O", "Ta", "O", "O", "O", "O", "O", "O", "Ta", "O", "Ta", "O", "O", "Ta", "O", "Ta", "O", "O", "O", "O", "O", "O", "Ta", "O", "Ta", "O", "O", "Ta", "O", "Ta", "O", "O", "O", "Ru", "Ru", "Ru", "Ru", "Ru", "Ru", "Ru", "Ru", "Ru", "Ru", "Ru", "Ru", "Ru", "Ru", "Ru", "Ru", "Ru", "Ru", "Ru", "Ru", "Ru", "Ru", "Ru", "Ru", "Ru", "Ru", "Ru", "Ru", "Ru", "Ru", "Ru", "Ru"], "positions_angstrom": [[2.643, 1.044, 5.5], [0.061, 6.979, 5.936], [0.587, 2.85, 6.247], [2.49, 2.67, 6.421], [4.475, 2.781, 6.409], [2.071, 6.576, 6.381], [2.413, 4.797, 5.952], [5.806, 4.953, 7.202], [5.96, 3.128, 7.468], [3.934, 6.97, 7.013], [5.79, 6.835, 7.433], [1.188, 6.394, 7.989], [2.382, 2.05, 8.139], [6.637, 1.28, 8.318], [0.588, 3.772, 9.036], [4.845, 3.111, 9.109], [5.779, 6.126, 9.492], [1.007, 5.528, 9.813], [2.915, 5.445, 9.83], [1.219, 1.891, 9.84], [1.555, 0.135, 10.263], [4.431, 0.711, 10.404], [4.335, 6.275, 10.813], [2.615, 2.711, 10.845], [4.536, 2.65, 10.84], [6.57, 2.112, 11.1], [0.683, 5.027, 11.584], [4.963, 4.386, 11.66], [5.697, 6.849, 12.267], [3.094, 6.155, 12.372], [4.536, 1.904, 12.878], [6.52, 1.282, 13.118], [1.62, 1.234, 13.17], [6.388, 4.989, 13.194], [6.676, 3.225, 13.667], [2.597, 3.744, 14.258], [3.045, 1.917, 14.15], [0.903, 5.817, 14.291], [2.919, 5.668, 14.129], [4.846, 5.223, 14.37], [6.28, 0.629, 14.752], [3.235, 7.451, 14.724], [2.607, 3.963, 16.594], [5.103, 5.016, 16.595], [1.965, 1.412, 16.711], [4.455, 2.245, 16.713], [0.085, 3.158, 16.657], [0.806, 5.868, 16.587], [3.771, -0.395, 16.712], [6.316, 0.45, 16.71], [1.618, 2.894, 18.725], [4.128, 3.784, 18.685], [0.96, 0.096, 18.729], [3.452, 1.07, 18.772], [5.972, 1.957, 18.752], [-0.217, 4.714, 18.669], [2.291, 5.589, 18.688], [5.27, -0.785, 18.719], [2.647, 4.091, 20.849], [5.153, 5.007, 20.849], [1.962, 1.344, 20.849], [4.469, 2.26, 20.849], [0.14, 3.175, 20.849], [0.825, 5.922, 20.849], [3.784, -0.487, 20.849], [6.29, 0.428, 20.849], [1.583, 2.87, 22.976], [4.09, 3.786, 22.976], [0.899, 0.123, 22.976], [3.405, 1.039, 22.976], [5.911, 1.954, 22.976], [-0.239, 4.701, 22.976], [2.268, 5.617, 22.976], [5.227, -0.793, 22.976]]}, "notes_on_the_results": {"warnings": ["Relaxed from where they part, the two sides would give 1.66 J/m². The work to part is less, since a side lies lower when it's relaxed as it was first made."]}, "run_times": ["search of a film's placings with PET-MAD (74 atoms): 79 s on 16 vCPUs (AMD EPYC).", "r²SCAN+rVV10 relaxation of a slab, 5 runs (32 to 74 atoms): 26 to 149 s each on 16 vCPUs (AMD EPYC, Intel Xeon).", "r²SCAN+rVV10 levels of a slab (74 atoms): 39 s on 16 vCPUs (AMD EPYC)."]}